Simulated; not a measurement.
{"formula": "BaSr2SnO5", "space_group": "Immm", "property": "band gap", "method": {"name": "HSE06, without phonons or spin–orbit coupling, but for the values that name the coupling", "program": "dft"}, "notes": ["HSE06's band edges were sought on its k-mesh, at points where the ground state's bands lie at or near their edges, and where its own levels pointed to a narrower gap. So a place that symmetry doesn't fix is usually taken from those bands, and is only rough.", "The change that spin–orbit coupling makes to the gap is from HSE06 made self-consistent with it.", "Coordinates of k are in the reciprocal axes of the conventional cell."], "structure": {"cell": {"a": 4.035, "b": 6.058, "c": 11.865}, "sites": [["Ba", "2a", 0, 0, 0], ["Sr", "4j", 0.5, 0, 0.2845], ["Sn", "2c", 0.5, 0.5, 0], ["O", "2d", 0.5, 0, 0.5], ["O", "8l", 0, 0.237, 0.3716]], "relaxed_in": "r²SCAN", "starting_structure": "a calculated one from the Alexandria database"}, "values": {"band_gap_eV": 4.32, "gap_type": "indirect", "valence_top_at": "near k = (0.22, 0, 1)", "conduction_bottom_at": "Γ", "least_direct_gap_eV": 4.4, "least_direct_gap_at": "Γ", "band_gap_with_spin_orbit_eV": 4.32, "least_direct_gap_with_spin_orbit_eV": 4.41}, "ground_state": {"method": "r²SCAN", "program": "dft", "energy_above_hull_meV_per_atom": 14, "band_gap_eV": 3.4, "band_gap_with_spin_orbit_eV": 3.4, "magnetic_order": "none"}, "notes_on_the_results": {"on_the_method": {"known_error": "In our tests on crystals other than halides to which it gave 4 to 6 eV, HSE06 missed 14 measured band gaps by 0.4 eV on average, nearly always too narrow, and 28 edges of absorption by as much, either way."}}, "run_times": {"this_property": ["HSE06 single point with band energies, 2 runs (9 atoms): 10 s (32 k-points, bands at 1 k-point) and 11 s (45 k-points, bands at 6 k-points) on 16 vCPUs (AMD EPYC).", "HSE06+SOC single point with band energies (9 atoms, 32 k-points, bands at 1 k-point): 93 s on 16 vCPUs (Intel Xeon).", "Together these used 30 vCPU-minutes."]}}